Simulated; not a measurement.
{"material": "amorphous B₀.₇Si₀.₃O₁.₆₅ on 4H-SiC", "family": "amorphous insulators on GaN and silicon carbide", "design": {"channel": "4H-SiC", "host": "B", "guest": "Si", "share": 0.3, "nitrogen": 0}, "what": "one cell of amorphous B₀.₇Si₀.₃O₁.₆₅", "formula": "B32O76Si14", "method": "Quenched from the melt with the learned potential PET-MAD, which also gave the vibrations, and relaxed with its cell in r²SCAN (our DFT code). The gap with vibrations is from one snapshot, so its difference from the gap at rest is noisy. A gap is at Γ. It passes over one filled level for every 20 anions, and up to as many empty ones that are spread over fewer than ten atoms. The optical permittivity is from r²SCAN in VASP.", "check_against_measurements": {"summary": "Barriers for holes were compared with 18 photoemission values from three groups, mostly of simple oxides on GaN. A change of insulator within one group's values was 0.63 eV off, against 1.03 eV for predicting no change, but among the metal oxides alone it was hardly better than predicting no change. Barriers for electrons failed the same check (1.6 eV off, no better than no change), and oxynitrides, the interface's own dipole and the other properties are unchecked.", "properties": {"barrier for holes": {"bar": "missed, with an error in a change of 0.63 eV, where 0.5 was allowed and predicting no change gives 1.03", "least_change_taken_as_resolved": "0.65 eV"}}, "failed": {"barrier for electrons": "an error in a change of 1.63 eV, against a bar of 0.50 and 1.60 for predicting no change"}}, "known_limit": "Against 12 measured cases on GaN and SiC, ten of this method's conduction edges were within about 0.8 eV, as often high as low. MgO's was about 3 eV too low, and that of an oxide of Al and Ti 1.5 eV too high. So a change in the barrier for electrons between insulators was no better than predicting none.", "caveats": ["By our own rule, a cell is partly crystallised if its cations' strongest Bragg peak is over half a perfect crystal's. Glassy ones have 0.15 to 0.4 of it, and some lie between.", "The hybrid's gaps of these glasses can miss those of real films by about 2 eV either way. Silica's is 9.9 eV against a measured 8.9 (Afanas'ev and Stesmans, 2000), and MgO's barriers on GaN are 2.3 eV for holes and 0.1 for electrons, against a measured 1.2 and 2.8 (Supardan and colleagues, 2019)."], "quench_ps": 13.8, "partly_crystallised": false, "density_g_cm3": 1.96, "optical_permittivity_zz": 2.097, "gap_ev": {"r2scan": 6.621, "hse06": 7.752, "dielectric_dependent_pbe0": 10.852, "dielectric_dependent_pbe0_with_vibrations": 10.258}, "cations": {"B": {"anions_around": 3.0, "median_bond_angstrom": 1.367}, "Si": {"anions_around": 4.0, "median_bond_angstrom": 1.618}}, "largest_force_left_ev_angstrom": 0.033, "structure_from_learned_potential": {"lattice_angstrom": [[11.824, 0.0, 0.0], [0.0, 11.824, 0.0], [0.0, 0.0, 11.824]], "sites_fractional": [["B", 0.2334, 0.0794, 0.1376], ["B", 0.5166, 0.5563, 0.1464], ["O", 0.0344, 0.0955, 0.7157], ["B", 0.0289, 0.1258, 0.4147], ["O", 0.0524, 0.6021, 0.903], ["O", 0.4184, 0.9313, 0.8352], ["O", 0.8774, 0.6539, 0.7704], ["Si", 0.9892, 0.7005, 0.8334], ["Si", 0.1297, 0.0122, 0.6616], ["O", 0.3352, 0.3623, 0.205], ["B", 0.4274, 0.661, 0.9921], ["O", 0.6421, 0.9762, 0.9762], ["B", 0.7891, 0.2122, 0.6835], ["O", 0.3899, 0.4692, 0.6113], ["O", 0.2251, 0.9758, 0.0863], ["O", 0.8938, 0.173, 0.1066], ["B", 0.8082, 0.4051, 0.3021], ["Si", 0.6748, 0.4048, 0.779], ["O", 0.0706, 0.0229, 0.3801], ["Si", 0.727, 0.5906, 0.2121], ["O", 0.8347, 0.6149, 0.5485], ["O", 0.2181, 0.9628, 0.7511], ["O", 0.3125, 0.2017, 0.4594], ["O", 0.2176, 0.7868, 0.4697], ["O", 0.6931, 0.4242, 0.9137], ["Si", 0.4199, 0.3678, 0.6983], ["O", 0.3119, 0.091, 0.2213], ["O", 0.2614, 0.5676, 0.251], ["B", 0.6007, 0.0647, 0.9125], ["O", 0.1984, 0.4492, 0.9674], ["O", 0.1892, 0.6436, 0.0771], ["B", 0.9264, 0.5005, 0.1607], ["B", 0.0265, 0.9643, 0.2917], ["O", 0.5104, 0.0515, 0.329], ["O", 0.8485, 0.5863, 0.145], ["B", 0.745, 0.3592, 0.9935], ["O", 0.2669, 0.5904, 0.517], ["O", 0.3222, 0.757, 0.7486], ["B", 0.912, 0.0606, 0.1305], ["B", 0.9315, 0.0642, 0.7597], ["O", 0.5837, 0.17, 0.9577], ["O", 0.694, 0.7324, 0.6686], ["O", 0.7442, 0.291, 0.7525], ["B", 0.3147, 0.8314, 0.4186], ["O", 0.2091, 0.0814, 0.5762], ["B", 0.5865, 0.7635, 0.6946], ["O", 0.5434, 0.3869, 0.7504], ["Si", 0.3981, 0.9971, 0.2746], ["O", 0.6261, 0.5764, 0.1195], ["O", 0.2149, 0.2308, 0.9214], ["O", 0.0604, 0.9089, 0.6045], ["O", 0.2291, 0.852, 0.9344], ["O", 0.7894, 0.3144, 0.3679], ["B", 0.4019, 0.3136, 0.1241], ["O", 0.065, 0.9686, 0.9657], ["B", 0.3946, 0.8105, 0.1319], ["O", 0.5755, 0.0447, 0.8022], ["O", 0.4849, 0.5186, 0.2504], ["O", 0.3286, 0.9337, 0.3744], ["B", 0.0447, 0.7985, 0.6325], ["B", 0.9819, 0.9131, 0.9047], ["B", 0.5694, 0.1215, 0.3997], ["O", 0.6681, 0.8788, 0.1782], ["B", 0.3402, 0.4998, 0.5135], ["O", 0.9107, 0.6969, 0.3809], ["Si", 0.2952, 0.8736, 0.8162], ["B", 0.411, 0.2121, 0.5206], ["O", 0.9976, 0.7285, 0.5563], ["O", 0.0712, 0.7589, 0.7389], ["O", 0.5093, 0.6813, 0.7215], ["O", 0.1672, 0.1681, 0.1057], ["O", 0.4913, 0.2474, 0.1565], ["O", 0.7204, 0.5107, 0.7071], ["O", 0.4077, 0.6348, 0.8829], ["O", 0.8356, 0.12, 0.7355], ["O", 0.3152, 0.7499, 0.1909], ["O", 0.857, 0.3335, 0.9849], ["O", 0.0296, 0.2475, 0.9789], ["O", 0.1077, 0.2021, 0.4525], ["O", 0.7824, 0.224, 0.5701], ["O", 0.022, 0.8482, 0.3017], ["B", 0.5168, 0.9484, 0.7763], ["O", 0.905, 0.4144, 0.2366], ["Si", 0.1146, 0.5472, 0.0116], ["Si", 0.7009, 0.9856, 0.1], ["Si", 0.793, 0.1986, 0.4373], ["O", 0.9962, 0.026, 0.1993], ["O", 0.8266, 0.862, 0.2993], ["Si", 0.6039, 0.211, 0.0883], ["Si", 0.2822, 0.3505, 0.9237], ["O", 0.359, 0.444, 0.4144], ["O", 0.8374, 0.984, 0.0864], ["O", 0.0243, 0.4963, 0.101], ["O", 0.56, 0.8764, 0.6971], ["O", 0.9615, 0.8011, 0.9231], ["O", 0.6861, 0.1208, 0.3973], ["O", 0.5157, 0.1893, 0.4769], ["O", 0.7283, 0.4882, 0.302], ["O", 0.9144, 0.14, 0.413], ["B", 0.412, 0.6918, 0.7824], ["B", 0.1351, 0.2107, 0.0029], ["O", 0.4337, 0.5724, 0.0668], ["O", 0.6605, 0.1052, 0.1536], ["Si", 0.7822, 0.6269, 0.6754], ["O", 0.4074, 0.2502, 0.6301], ["B", 0.2891, 0.6936, 0.4782], ["O", 0.4386, 0.7697, 0.0316], ["B", 0.2561, 0.6515, 0.1706], ["B", 0.9214, 0.7998, 0.3284], ["B", 0.1703, 0.931, 0.9956], ["B", 0.2095, 0.1626, 0.4948], ["O", 0.3289, 0.3745, 0.7992], ["O", 0.3892, 0.7391, 0.4318], ["O", 0.6846, 0.321, 0.0851], ["O", 0.9194, 0.9704, 0.8273], ["O", 0.3862, 0.3321, 0.0116], ["B", 0.9141, 0.6802, 0.4957], ["Si", 0.3575, 0.4738, 0.2808], ["O", 0.7021, 0.7084, 0.2744], ["B", 0.9259, 0.2504, 0.0281], ["B", 0.7312, 0.817, 0.2519], ["O", 0.4348, 0.9094, 0.1753]]}, "structure_after_r2scan": {"lattice_angstrom": [[11.557, 0.247, -0.056], [0.247, 12.122, 0.041], [-0.056, 0.041, 11.831]], "sites_fractional": [["B", 0.2296, 0.0721, 0.1199], ["B", 0.5152, 0.553, 0.168], ["O", 0.0783, 0.0779, 0.7629], ["B", 0.0036, 0.1034, 0.4103], ["O", 0.0625, 0.6352, 0.9046], ["O", 0.4301, 0.8945, 0.8409], ["O", 0.8799, 0.6442, 0.773], ["Si", 0.9855, 0.7134, 0.8208], ["Si", 0.1442, 0.0086, 0.6639], ["O", 0.3334, 0.3601, 0.2295], ["B", 0.4324, 0.664, 0.0138], ["O", 0.6377, 0.9672, 0.993], ["B", 0.8158, 0.2194, 0.6597], ["O", 0.3831, 0.4886, 0.6272], ["O", 0.2308, 0.9734, 0.0629], ["O", 0.9036, 0.1558, 0.0821], ["B", 0.822, 0.4015, 0.2899], ["Si", 0.69, 0.3908, 0.7598], ["O", 0.0527, 0.0016, 0.3835], ["Si", 0.7362, 0.5928, 0.2231], ["O", 0.8724, 0.6029, 0.5492], ["O", 0.2545, 0.9348, 0.7076], ["O", 0.2777, 0.219, 0.4561], ["O", 0.2007, 0.7992, 0.4855], ["O", 0.6792, 0.405, 0.8961], ["Si", 0.4259, 0.376, 0.6934], ["O", 0.2909, 0.0788, 0.2185], ["O", 0.2574, 0.5678, 0.2618], ["B", 0.5893, 0.0503, 0.9257], ["O", 0.211, 0.4739, 0.954], ["O", 0.1878, 0.6493, 0.0874], ["B", 0.9311, 0.5008, 0.1469], ["B", 0.0316, 0.9523, 0.2837], ["O", 0.489, 0.0589, 0.3382], ["O", 0.8529, 0.5901, 0.1455], ["B", 0.7317, 0.3448, 0.9819], ["O", 0.2581, 0.6053, 0.5219], ["O", 0.3277, 0.7287, 0.7595], ["B", 0.9235, 0.0502, 0.1208], ["B", 0.9582, 0.0796, 0.7626], ["O", 0.5638, 0.1541, 0.9663], ["O", 0.7017, 0.7093, 0.6462], ["O", 0.7732, 0.2809, 0.7464], ["B", 0.3003, 0.8448, 0.4398], ["O", 0.1985, 0.0887, 0.5733], ["B", 0.6038, 0.748, 0.6979], ["O", 0.5644, 0.3718, 0.7052], ["Si", 0.3817, 0.9959, 0.2864], ["O", 0.626, 0.5738, 0.1405], ["O", 0.2228, 0.2588, 0.9109], ["O", 0.0448, 0.9314, 0.6158], ["O", 0.2136, 0.8551, 0.9083], ["O", 0.8015, 0.3048, 0.3402], ["B", 0.3977, 0.3141, 0.1441], ["O", 0.0493, 0.9608, 0.9698], ["B", 0.3856, 0.8077, 0.1536], ["O", 0.5679, 0.0268, 0.8153], ["O", 0.4849, 0.5084, 0.2688], ["O", 0.311, 0.9422, 0.3899], ["B", 0.0186, 0.8235, 0.6251], ["B", 0.9625, 0.9295, 0.8975], ["B", 0.5429, 0.1393, 0.3972], ["O", 0.6731, 0.8833, 0.1988], ["B", 0.3328, 0.514, 0.5267], ["O", 0.9441, 0.6891, 0.3809], ["Si", 0.3036, 0.8533, 0.8051], ["B", 0.3794, 0.2337, 0.5146], ["O", 0.9417, 0.786, 0.5487], ["O", 0.0599, 0.7591, 0.7149], ["O", 0.5271, 0.6736, 0.7341], ["O", 0.1742, 0.1642, 0.0779], ["O", 0.4851, 0.2378, 0.1693], ["O", 0.7455, 0.4946, 0.6973], ["O", 0.438, 0.636, 0.9042], ["O", 0.8996, 0.1395, 0.6814], ["O", 0.3061, 0.749, 0.2112], ["O", 0.8476, 0.3211, 0.9786], ["O", 0.0293, 0.2461, 0.9554], ["O", 0.0749, 0.1853, 0.4421], ["O", 0.7767, 0.2417, 0.5528], ["O", 0.0373, 0.8377, 0.2816], ["B", 0.5293, 0.9248, 0.7885], ["O", 0.9113, 0.4093, 0.2131], ["Si", 0.1206, 0.5637, 0.0071], ["Si", 0.7039, 0.9819, 0.1134], ["Si", 0.7795, 0.2026, 0.4226], ["O", 0.0129, 0.0219, 0.1925], ["O", 0.8407, 0.8528, 0.3121], ["Si", 0.595, 0.2027, 0.0914], ["Si", 0.296, 0.368, 0.9285], ["O", 0.3505, 0.4504, 0.4331], ["O", 0.8427, 0.9742, 0.0949], ["O", 0.0271, 0.5, 0.0817], ["O", 0.5903, 0.8599, 0.7145], ["O", 0.935, 0.8224, 0.8864], ["O", 0.6604, 0.1449, 0.3902], ["O", 0.4854, 0.2105, 0.4686], ["O", 0.7515, 0.4921, 0.3129], ["O", 0.8866, 0.1147, 0.4035], ["B", 0.4303, 0.6804, 0.7985], ["B", 0.1413, 0.2192, 0.9814], ["O", 0.4292, 0.5787, 0.0911], ["O", 0.6655, 0.1038, 0.1582], ["Si", 0.7991, 0.6112, 0.6671], ["O", 0.3759, 0.2746, 0.6225], ["B", 0.2792, 0.7088, 0.496], ["O", 0.4296, 0.7703, 0.052], ["B", 0.2518, 0.6529, 0.1846], ["B", 0.9432, 0.7908, 0.3273], ["B", 0.1637, 0.9302, 0.9803], ["B", 0.1829, 0.165, 0.4895], ["O", 0.37, 0.3844, 0.8167], ["O", 0.3815, 0.7571, 0.4604], ["O", 0.668, 0.3116, 0.0724], ["O", 0.9032, 0.0113, 0.8355], ["O", 0.3831, 0.3448, 0.0342], ["B", 0.9198, 0.6892, 0.4946], ["Si", 0.3531, 0.4725, 0.298], ["O", 0.7123, 0.709, 0.2838], ["B", 0.9266, 0.2391, 0.0101], ["B", 0.7414, 0.8155, 0.2657], ["O", 0.4268, 0.9014, 0.1991]]}, "run_times": ["r²SCAN and HSE06 on the channel's crystal in our DFT code (8 atoms): 8 s on 16 vCPUs (Intel Xeon).", "melt, quench and vibrations of the glass with PET-MAD, 6 runs (122 atoms): 3,796 to 4,009 s each on 4 vCPUs (AMD EPYC).", "r²SCAN relaxation of the glass in our DFT code, 6 runs (122 atoms): 417 to 1,192 s each on 16 vCPUs (AMD EPYC, Intel Xeon).", "levels of the glass in our DFT code, once with HSE06 and twice with dielectric-dependent PBE0, 6 runs (122 atoms): 204 to 392 s each on 16 vCPUs (AMD EPYC).", "melt and quench of the insulator on the channel with PET-MAD, 10 runs (294 atoms): 834 to 2,207 s each on 16 vCPUs (AMD EPYC, Intel Xeon).", "r²SCAN relaxation of the stack in our DFT code, 10 runs (390 atoms): 211 to 672 s each on 16 vCPUs (AMD EPYC, Intel Xeon)."]}